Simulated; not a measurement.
{"formula": "Y2Ni3Si", "space_group": "P6_3/mmc", "property": "electric field gradients and quadrupole couplings", "method": {"name": "r²SCAN", "program": "our DFT code", "known_error": "In our tests on 74 crystals, 83 quadrupole couplings of various elements lay typically 10% from the measured ones, and within 25% four times in five, though small ones can be far off."}, "notes": ["The gradients are for atoms at rest. Vzz is the tensor's principal value of largest size. A coupling is the size of eQVzz/h, for the isotope's tabulated quadrupole moment Q (Stone, IAEA, INDC(NDS)-0833, 2021).", "The gradient at Ni is less sure than the known error says. In our repeats of gradients over 0.3 × 10²¹ V/m² that passed our other checks, our DFT code's and VASP's sizes differed by over a quarter at 17 of 48 sites of Ni and 12 of 44 of Ir, against 4% of all others."], "caution": "Some of these results are doubtful; see the notes after them.", "values": {"sites": {"Y": {"Vzz_1e21_V_per_m2": 1.42, "asymmetry": 0.0}, "Ni": {"Vzz_1e21_V_per_m2": 1.42, "asymmetry": 0.01, "Vzz_axis": "at right angles to c", "isotope": "61Ni", "quadrupole_coupling_size_MHz": 5.55, "highest_NQR_line_MHz": 2.78}, "Si": {"Vzz_1e21_V_per_m2": 0.33, "asymmetry": 0.0}}}, "structure": {"cell": {"a": 5.197, "c": 7.941}, "sites": [["Y", "4f", "1/3", "2/3", 0.0576], ["Ni", "6h", 0.8363, 0.6726, 0.25], ["Si", "2a", 0, 0, 0]], "relaxed_in": "r²SCAN", "starting_structure": "a calculated one from the Alexandria database"}, "ground_state": {"method": "r²SCAN", "program": "our DFT code", "energy_above_hull_meV_per_atom": 26, "magnetic_order": "none"}, "notes_on_the_results": {"notes": ["Among the atoms of Ni, Vzz lies along 3 different directions.", "By Löwdin's projections, Ni's d orbitals hold 8.85 electrons, and dxy + dx²−y² − (dxz + dyz)/2 − dz² is −0.02, with z along the axis of Vzz. These counts move charge from anions to cations, so they compare only between sites with like neighbours, and to about 0.03 electron. A positive imbalance makes Vzz more positive, but uneven p orbitals, which aren't counted, often outweigh it.", "At Y and Si, a coarser mesh of k-points may change the gradient by up to a quarter, or by 0.04 × 10²¹ V/m² where it is small."]}, "run_times": {"this_property": ["Our DFT code, r²SCAN single point with electric field gradients (12 atoms, 1,152 k-points): 11 s on 16 vCPUs (AMD EPYC).", "Our DFT code, r²SCAN single point with electric field gradients (12 atoms, 700 k-points): 20 s on 4 vCPUs (AMD EPYC).", "Our DFT code, r²SCAN single point (12 atoms, 700 k-points): 29 s on 4 vCPUs (Intel Xeon).", "Together these used 6.2 vCPU-minutes."]}}